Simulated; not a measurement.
{"formula": "La3Mg2Pd2Si4", "space_group": "Immm", "property": "Bader charges", "method": {"name": "r²SCAN, with Bader's analysis of the density", "program": "our DFT code", "known_error": "In our tests on over 100 crystals, our DFT code's and VASP's mean charges of an element differed by 0.01 e in the median, and by about 0.3 e at most, in perchlorates, where our DFT code's match a calculation with all the electrons."}, "notes": ["Sites are numbered by element in the order of the structure's list, and are given only where an element's atoms differ by 0.05 e or more.", "A Bader charge is not an oxidation state: in a salt it's usually smaller, and in an alloy it also counts how the atoms share the space.", "Our own script averages the atoms' charges, and gives any maximum of the density on a bond between two like atoms of a non-metal or metalloid to those atoms.", "Electrons between the atoms, as in an electride, count as an atom's unless the density has a maximum there."], "structure": {"cell": {"a": 4.304, "b": 4.309, "c": 26.188}, "sites": [["La", "2a", 0, 0, 0], ["La", "4j", 0.5, 0, 0.3611], ["Mg", "4i", 0, 0, 0.2497], ["Pd", "4j", 0.5, 0, 0.0909], ["Si", "4i", 0, 0, 0.4541], ["Si", "4j", 0.5, 0, 0.1848]], "relaxed_in": "r²SCAN", "starting_structure": "a calculated one from the Open Quantum Materials Database"}, "values": {"mean_charges_e": {"La": 1.57, "Mg": 1.5, "Pd": -1.1, "Si": -1.38}, "charges_of_unlike_sites_e": {"Si1": -0.58, "Si2": -2.17}, "mean_basin_volumes_Å3": {"La": 22.6, "Mg": 6.9, "Pd": 23.9, "Si": 28.4}}, "ground_state": {"method": "r²SCAN", "program": "our DFT code", "energy_above_hull_meV_per_atom": 18, "magnetic_order": "none"}, "run_times": {"this_property": ["Our DFT code, r²SCAN single point with Bader charges (11 atoms, 400 k-points): 14 s on 16 vCPUs (AMD EPYC)."]}}